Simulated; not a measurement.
{"formula": "Sr4PdAg", "space_group": "C2/c", "property": "Bader charges", "method": {"name": "r²SCAN, with Bader's analysis of the density", "program": "our DFT code", "known_error": "In our tests on over 100 crystals, our DFT code's and VASP's mean charges of an element differed by 0.01 e in the median, and by about 0.3 e at most, in perchlorates, where our DFT code's match a calculation with all the electrons."}, "notes": ["Sites are numbered by element in the order of the structure's list, and are given only where an element's atoms differ by 0.05 e or more.", "A Bader charge is not an oxidation state: in a salt it's usually smaller, and in an alloy it also counts how the atoms share the space.", "Our own script averages the atoms' charges, and gives any maximum of the density on a bond between two like atoms of a non-metal or metalloid to those atoms.", "Electrons between the atoms, as in an electride, count as an atom's unless the density has a maximum there."], "values": {"mean_charges_e": {"Sr": 1.06, "Pd": -2.05, "Ag": -2.2}, "charges_of_unlike_sites_e": {"Sr1": 1.1, "Sr2": 1.02}, "mean_basin_volumes_Å3": {"Sr": 29.3, "Pd": 45.4, "Ag": 59.5}}, "structure": {"cell": {"a": 10.141, "b": 14.776, "c": 7.28, "beta": 125.42}, "sites": [["Sr", "8f", 0.1235, 0.176, 0.0974], ["Sr", "8f", 0.2073, 0.4414, 0.2678], ["Pd", "4e", 0, 0.0023, 0.25], ["Ag", "4e", 0, 0.635, 0.25]], "relaxed_in": "r²SCAN", "starting_structure": "a calculated one from the Alexandria database"}, "ground_state": {"method": "r²SCAN", "program": "our DFT code", "energy_above_hull_meV_per_atom": 36, "magnetic_order": "none"}, "run_times": {"this_property": ["Our DFT code, r²SCAN single point with Bader charges (12 atoms, 224 k-points): 13 s on 16 vCPUs (AMD EPYC)."]}}